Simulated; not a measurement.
{"formula": "Pb2AcFeO6", "space_group": "R3", "property": "relaxed structure and formation energy", "method": {"name": "r²SCAN+U (U = 2.5 eV on Fe)", "program": "dft", "known_error": "On oxides and halides with a U in our tests, it missed measured formation enthalpies by 0.03 eV per atom and volumes by 1% on average."}, "notes": ["A learned potential took the relaxation's first steps, and DFT finished it. No distortion of lower symmetry was looked for, except any that an order of spins or orbitals brings, so the crystal may be unstable against one.", "The values with spin–orbit coupling rest on a further run, with no atom moved and the spins started along c. All the others leave it out. In our tests on four compounds of Pb, formation energies lay 0.12 eV per atom below measured enthalpies on average without the coupling, and 0.03 below with it.", "The hull is built from a list of measured and predicted phases of these elements, in the same method. Most of those were relaxed by a learned potential and then loosely by DFT, which in a few left the potential's cell as it was.", "The energies of the metals with a U, and of O₂, F₂ and Cl₂, each have a shift that is fitted to measured formation enthalpies.", "A label such as Pb1 counts that element's sites, in the structure's order.", "The formation energy is relative to fcc Pb, Fe's fitted energy, fcc Ac and O₂'s fitted energy.", "Our list of phases has no other structure of this formula, so none was compared.", "Actinium has no stable isotope, so this crystal is radioactive.", "Its gap is called direct or indirect in the zone of the magnetic cell, which is twice as large as the crystal's primitive cell and folds its bands.", "In our tests on oxides, the gap in r²SCAN with a U missed measured ones by 0.5 eV on average, and was about as often too wide as too narrow.", "r²SCAN+U can choose the wrong magnetic order, or give one to a crystal that really has none."], "structure": {"cell": {"a": 5.71, "c": 16.256}, "sites": [["Pb", "3a", 0, 0, 0], ["Pb", "3a", 0, 0, 0.4696], ["Fe", "3a", 0, 0, 0.6893], ["Ac", "3a", 0, 0, 0.2113], ["O", "9b", 0.0385, 0.7364, 0.6056], ["O", "9b", 0.0669, 0.3346, 0.7532]], "relaxed_in": "r²SCAN+U (U = 2.5 eV on Fe)", "before_relaxation": {"source": "a calculated one from the Alexandria database", "space_group": "R3", "cell": {"a": 5.763, "c": 16.464}, "sites": [["Pb", "3a", 0, 0, 0], ["Pb", "3a", 0, 0, 0.4689], ["Fe", "3a", 0, 0, 0.6885], ["Ac", "3a", 0, 0, 0.2095], ["O", "9b", 0.0299, 0.7298, 0.6067], ["O", "9b", 0.0655, 0.3338, 0.7536]]}}, "values": {"formation_energy_eV_per_atom": -1.861, "energy_above_hull_meV_per_atom": 163, "band_gap_eV": 1.53, "gap_is_direct": false, "least_direct_gap_eV": 1.69, "density_g_per_cm3": 8.61, "volume_Å3_per_atom": 15.3, "magnetic_order": "antiferromagnetic", "kind_of_order_is_decided_in_this_method": true, "net_moment_μB_per_formula_unit": 0.0, "formation_energy_with_spin_orbit_eV_per_atom": -1.807, "band_gap_with_spin_orbit_eV": 1.5, "dimensions_of_bonding": 3, "is_polar": true, "nearest_neighbours_Å": {"Fe–O": 2.04, "Pb–O": 2.16, "Ac–O": 2.43}, "neighbours": {"Pb1": "6 O (3 at 2.16 and 3 at 2.24 Å) [PbO₆ octahedron, angles 76 to 101°]", "Pb2": "6 O (3 at 2.42 and 3 at 2.74 Å)", "Fe": "6 O (3 at 2.04 and 3 at 2.12 Å) [FeO₆ octahedron, angles 81 to 101°]", "Ac": "6 O (3 at 2.43 and 3 at 2.67 Å) [AcO₆ octahedron, angles 69 to 104°]", "O1": "1 Fe at 2.12 Å, 2 Pb at 2.16 and 2.74 Å and 1 Ac at 2.43 Å", "O2": "1 Fe at 2.04 Å, 2 Pb at 2.24 and 2.42 Å and 1 Ac at 2.67 Å"}, "shortest_distances_of_other_pairs_Å": {"Pb–Fe": 3.32, "Pb–Ac": 3.43, "Pb–Pb": 3.97}, "lowest_mixture_of_other_formulas": [{"formula": "Pb3O4", "space_group": "P4_2/mbc", "share_of_atoms": 0.35, "formation_energy_eV_per_atom": -1.251, "structure_is_from": "the Materials Project"}, {"formula": "Pb2Ac2O7", "space_group": "Fd-3m", "share_of_atoms": 0.275, "formation_energy_eV_per_atom": -2.403, "structure_is_by_analogy": true}, {"formula": "AcFeO3", "space_group": "R-3c", "share_of_atoms": 0.25, "formation_energy_eV_per_atom": -2.849, "structure_is_by_analogy": true}, {"formula": "Fe2O3", "space_group": "R-3c", "share_of_atoms": 0.125, "formation_energy_eV_per_atom": -1.703, "structure_is_from": "the Materials Project"}], "energy_above_that_mixture_meV_per_atom": 163}, "notes_on_the_results": {"notes": ["Through its 6 O, Pb1 shares a face with 1 Ac, edges with 3 Fe, and corners with 6 Pb (Pb–O–Pb 117 to 139°) and 3 Ac. Through its 6 O, Pb2 shares a face with 1 Fe, edges with 3 Ac, and corners with 6 Pb (Pb–O–Pb 117 to 139°) and 3 Fe. Through its 6 O, Fe shares a face with 1 Pb, edges with 3 Pb, and corners with 3 Pb and 6 Ac. Through its 6 O, Ac shares a face with 1 Pb, edges with 3 Pb, and corners with 3 Pb and 6 Fe.", "Occupations of the d shells' natural orbitals, out of 1 for each spin, with U = 2.5 eV on Fe: Fe, majority 1.00 × 3, 0.99 × 2 and minority 0.25 × 2, 0.10 × 2, 0.07."]}, "run_times": {"relaxation_and_ground_state": ["The learned potential PET-OMat, first guess at the structure, which DFT may not use (10 atoms): 9 s on 4 vCPUs (AMD EPYC).", "r²SCAN+U single point, 6 runs: from 20 s (10 atoms, 50 k-points, light settings) to 3.3 min (10 atoms, 4×4×4 k-mesh, spin-polarised) on 4 vCPUs (Intel Xeon), summing to 6.1 min.", "r²SCAN+U single point, 5 runs (spin-polarised): from 14 s (20 atoms, 32 k-points, light settings) to 1.9 min (20 atoms, 200 k-points) on 16 vCPUs, summing to 4.7 min.", "r²SCAN+U relaxation (10 atoms, 4×4×4 k-mesh, spin-polarised, 11 steps): 78 s on 16 vCPUs (Intel Xeon).", "r²SCAN+U single point with band energies, 3 runs (20 atoms, spin-polarised): from 35 s (18 k-points, bands at 14 k-points) to 6.8 min (200 k-points, bands at 101 k-points) on 16 vCPUs (Intel Xeon), summing to 11 min.", "r²SCAN+U+SOC single point with band energies (20 atoms, 18 k-points, bands at 14 k-points): 85 s on 16 vCPUs (AMD EPYC).", "Together these used 5.3 vCPU-hours."]}}